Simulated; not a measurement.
{"formula": "InS", "space_group": "R3m", "property": "point defect", "of": {"defect": "F on S's site", "site": ["S", "3a", 0, 0, 0.2853]}, "method": {"name": "HSE06 supercell at one k-point, with the atoms held where r²SCAN+rVV10 left them after a search in PBEsol, and corrected for its size", "program": "VASP 6.6.1, with our DFT code for the band gap and the permittivities, and pydefect 0.10.1 for the correction"}, "notes": ["Charges from +1 to −1 were calculated, in a supercell of 48 atoms whose images lie 11.4 Å apart. There, at one mean-value k-point, away from Γ, VASP relaxed eleven defect structures with PBEsol, and then, with r²SCAN+rVV10, the best at each charge that the defect held. A relaxation stops, often at its first step in the second functional, once it is predicted to gain under 4 meV more in the first or 8 meV in the second, and that gain is counted. One that runs out of steps may have up to 50 meV left. The size correction (after Kumagai and Oba) uses a static permittivity of 6.7 to 9.8 by axis. Of two sites it is on the one that is lowest at a charge of +1, by 0.01 eV in PBEsol. Its other charges were started only there, and on another site its levels may differ.", "Only the nearest neighbours are listed, so longer bonds may be left out.", "The remaining notes are on the crystal's structure and ground state.", "The gap in r²SCAN+rVV10 is typically 20 to 30% too narrow, by our tests."], "values": {"host_band_gap_eV": 1.66, "stable_charges": [1, -1], "transition_levels": [{"charges": "+1/-1", "above_valence_band_eV": 1.3, "below_conduction_band_eV": 0.35}]}, "structure": {"cell": {"a": 3.869, "c": 24.354}, "sites": [["In", "3a", 0, 0, 0], ["In", "3a", 0, 0, 0.1146], ["S", "3a", 0, 0, 0.2853], ["S", "3a", 0, 0, 0.4959]], "relaxed_in": "r²SCAN+rVV10", "starting_structure": "a calculated one from the Open Quantum Materials Database"}, "ground_state": {"method": "r²SCAN+rVV10", "program": "our DFT code", "energy_above_hull_meV_per_atom": 14, "magnetic_order": "none"}, "notes_on_the_results": {"notes": ["VASP then ran HSE06 on three of the defect's structures and on the perfect cell, with the atoms held. Those are the states that were stable in r²SCAN or might become so, and the hybrid hasn't tested any other charge. The valence-band top is the perfect cell's highest level, moved by r²SCAN's step from its k-point to the true top, and the gap of 1.7 eV is HSE06's by our DFT code.", "As the Fermi level rises through the gap, the defect's charge goes from +1 to −1. (+1/−1) lies 1.30 eV above the valence-band top and 0.35 eV below the conduction-band bottom. It takes more than one electron at once (negative U), and there the charge 0 lies 0.12 eV higher.", "Counting from the valence-band top, the study from r²SCAN+rVV10's energies, in the same gap, has (+1/−1) at 1.21 eV.", "At a charge of +1, it has 3 In at 2.33 Å, where S had 3 In at 2.52 Å, and lies 0.8 Å off the site. At a charge of −1, it has 2 In at 2.09 to 2.35 Å, where S had 3 In at 2.52 Å (of which 1 In is now 2.84 Å away), and lies 0.8 Å off the site.", "The remaining notes are on the crystal's structure and ground state.", "The crystal lies 14 meV per atom above another structure of this formula, a measured one (COD 1540925) in space group Pnnm."], "on_the_method": {"known_error": "Twenty donors' levels were 0.13 eV from measured ones on average, but the eight deeper than 0.1 eV were 0.3 off and the worst 1.2."}}, "run_times": {"this_property": ["Our DFT code, r²SCAN single point, 2 runs (4 atoms): 6 s (100 k-points) and 9 s (432 k-points) on 4 vCPUs (AMD EPYC).", "Our DFT code, r²SCAN single point with band energies, 2 runs (4 atoms, 100 k-points): 6 s (bands at 3 k-points) and 9 s (bands at 82 k-points) on 4 vCPUs (AMD EPYC).", "Our DFT code, HSE06 single point with band energies (4 atoms, 196 k-points, bands at 1 k-point): 36 s on 16 vCPUs (AMD EPYC).", "Our DFT code, r²SCAN single point with band energies (4 atoms, 256 k-points, bands at 4 k-points): 6 s on 4 vCPUs (AMD EPYC).", "Our DFT code, r²SCAN DFPT Γ-point phonons, permittivity and Born charges with their ground state (4 atoms, 256 k-points, 1,372-point k-mesh for the density and further k-points of its own for the field's response): 35 s on 16 vCPUs (AMD EPYC).", "pydefect, finite-size charge corrections, 12 runs: 2 to 3 s each on 4 vCPUs, summing to 25 s.", "Its runs, timed or not, include those on the perfect crystal, and the semilocal search for the defect's structures."]}}